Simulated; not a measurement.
{"formula": "Ba2Au7Sn", "space_group": "P-4m2", "property": "electric field gradients and quadrupole couplings", "method": {"name": "r²SCAN", "program": "dft", "known_error": "These runs use's own PAW data, which differ from the ground state's."}, "notes": ["The gradients are for atoms at rest. Vzz is the tensor's principal value of largest size. A coupling is the size of eQVzz/h, for the isotope's tabulated quadrupole moment Q (Stone, IAEA, INDC(NDS)-0833, 2021). A site's number counts its element's sites in the structure's order.", "Spin–orbit coupling is left out, which can move the gradients at and beside Au and Sn. In our tests it moved some heavy elements' by next to nothing, and Bi's in Bi₂Se₃ by over half."], "caution": "Some of these results are doubtful; see the notes after them.", "values": {"sites": {"Ba": {"Vzz_1e21_V_per_m2": 3.16, "asymmetry": 0.72, "isotope": "137Ba", "quadrupole_coupling_size_MHz": 18.0, "highest_NQR_line_MHz": 9.75}, "Au1": {"Vzz_1e21_V_per_m2": 9.09, "asymmetry": 0.0, "Vzz_axis": "along c", "isotope": "197Au", "quadrupole_coupling_size_MHz": 120, "highest_NQR_line_MHz": 60.1}, "Au2": {"Vzz_1e21_V_per_m2": 9.83, "asymmetry": 0.0, "Vzz_axis": "along c", "isotope": "197Au", "quadrupole_coupling_size_MHz": 130, "highest_NQR_line_MHz": 65.0}, "Au3": {"Vzz_1e21_V_per_m2": 8.44, "asymmetry": 0.0, "Vzz_axis": "along c", "isotope": "197Au", "quadrupole_coupling_size_MHz": 112, "highest_NQR_line_MHz": 55.8}, "Au4": {"Vzz_1e21_V_per_m2": -19.2, "asymmetry": 0.53, "Vzz_axis": "along c (towards a neighbouring Au)", "isotope": "197Au", "quadrupole_coupling_size_MHz": 255, "highest_NQR_line_MHz": 133}, "Au5": {"Vzz_1e21_V_per_m2": -22.0, "asymmetry": 0.1, "Vzz_axis": "along c (towards a neighbouring Au)", "isotope": "197Au", "quadrupole_coupling_size_MHz": 291, "highest_NQR_line_MHz": 146}, "Sn": {"Vzz_1e21_V_per_m2": -15.0, "asymmetry": 0.0}}}, "structure": {"cell": {"a": 4.549, "c": 11.967}, "sites": [["Ba", "2g", 0, 0.5, 0.2371], ["Au", "1a", 0, 0, 0], ["Au", "1b", 0.5, 0.5, 0], ["Au", "1c", 0.5, 0.5, 0.5], ["Au", "2g", 0, 0.5, 0.6379], ["Au", "2g", 0, 0.5, 0.863], ["Sn", "1d", 0, 0, 0.5]], "relaxed_in": "r²SCAN", "starting_structure": "a calculated one from the Alexandria database"}, "ground_state": {"method": "r²SCAN", "program": "dft", "energy_above_hull_meV_per_atom": 41, "magnetic_order": "none"}, "notes_on_the_results": {"notes": ["By Löwdin's projections in the DFT code, Au2's d orbitals hold 9.79 electrons, and dxy + dx²−y² − (dxz + dyz)/2 − dz² is +0.01, with z along the axis of Vzz; Au4's d orbitals hold 9.69 electrons, and dxy + dx²−y² − (dxz + dyz)/2 − dz² is 0.00, with z along the axis of Vzz; Au5's d orbitals hold 9.73 electrons, and dxy + dx²−y² − (dxz + dyz)/2 − dz² is +0.01, with z along the axis of Vzz. These counts move charge from anions to cations, so they compare only between sites with like neighbours, and to about 0.03 electron. A positive imbalance makes Vzz more positive, but uneven p orbitals, which aren't counted, often outweigh it.", "The gradient at Au1, Au2, Au3, Au4 and Au5 is less sure than the known error says. Those of linear gold(I) were 11 to 38% too small, and those of square-planar gold(III) up to 1.9 mm/s off, most of all where the measured one is near zero.", "At Ba and Sn, a coarser mesh of k-points may change the gradient by up to a quarter, or by 0.04 × 10²¹ V/m² where it is small."]}, "run_times": {"this_property": ["r²SCAN single point with electric field gradients (10 atoms, 1,620 k-points): 2.3 min on 4 vCPUs (Intel Xeon).", "r²SCAN single point with electric field gradients on a coarser k-mesh as a check (10 atoms, 768 k-points): 1.7 min on 4 vCPUs (Intel Xeon).", "r²SCAN single point (10 atoms, 384 k-points): 52 s on 4 vCPUs (AMD EPYC).", "Together these used 19 vCPU-minutes."]}}